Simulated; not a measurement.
{"material": "amorphous Ti₅₈Ni₄₂", "family": "amorphous metals", "design": {"base": "Ti", "second": "Ni", "second_percent": 42, "third": null, "third_percent": 0, "fourth": null, "fourth_percent": 0}, "nominal_atomic_percent": {"Ni": 42.0, "Ti": 58.0}, "method": "The learned potential PET-MAD-S 1.6 cooled 6 melts of about 100 atoms (starting temperature 1500 to 1700 K) at 12 to 14 K/ps, with its pressure corrected to DFT's, to 45% of their starting temperature, and then to 300 K in a few ps. r²SCAN then relaxed each glass's atoms and volume at 0 K. So fast a quench leaves more disorder than a real glass has, and the composition may really crystallise or unmix. VASP then calculated the cells in r²SCAN at one k-point, without spin. A cell counts as relaxed if no force is over 0.15 eV/Å. For the moduli, our DFT code relaxed the atoms of each cell further, to a tolerance of 0.01 eV/Å, in r²SCAN at one k-point, at VASP's volume and with spin treated as in VASP. In the cells that gave moduli, no atom moved by more than 0.11 Å. Our DFT code then relaxed the atoms again under each of six strains, at ±1%. A cell gives no moduli if an atom then moves by over 0.15 Å. The cells that stay elastic may be stiffer than the others. One k-point is coarse for a metal, so a finer mesh could move the moduli either way. The moduli are Voigt's averages, an upper bound. Neighbours are counted within the mean of their solid-angle shells, and their means are over the atoms. The mean bond length averages each kind of bond's median. The formation energy is from the elements' crystals and molecules, whose runs had their own cutoff and k-meshes, with no correction.", "check_against_measurements": {"summary": "Against measurements on amorphous metals, this method's mean error, and its root-mean-square error in a change, were: density 3% high and 9% (31 cases); Young's modulus 9% low and 17% (58 cases, and 2 with no value). Over amorphous materials of all sorts, they were 1% high and 2% for 50 bond lengths, and 1% high and 13% for 53 coordination numbers. No formation energy or thermal conductivity was compared. Magnetisations were compared almost only for alloys rich in Fe, Co and Ni. The spins start parallel, so a dilute alloy can keep a moment here and really be no ferromagnet, as Co₄₅Y₅₅ did, with 0.12 T. Moduli for which DFT relaxed the atoms under strain, as here, weren't compared with measurements. In those that were, a learned potential proposed how the atoms shift, which relaxes them less fully, and so gives stiffer values. So this record's method is probably further below measured moduli, on average, than that comparison shows.", "properties": {"density": {"bar": "missed, with an error in a change of 9%, against a bar of 5.5% and 80% for predicting no change", "least_change_taken_as_resolved": "10%"}, "Young's modulus": {"bar": "unchecked", "least_change_taken_as_resolved": "22%"}}}, "density_g_per_cm3": {"mean": 6.16, "standard_error": 0.004, "cells": 6}, "youngs_modulus_gpa": {"mean": 99.685, "standard_error": 2.034, "cells": 4}, "mean_coordination": {"mean": 12.457, "standard_error": 0.047, "cells": 6}, "mean_bond_length_angstrom": {"mean": 2.727, "standard_error": 0.003, "cells": 6}, "formation_energy_ev_per_atom": {"mean": -0.247, "standard_error": 0.002, "cells": 6}, "reuss_lower_bound_on_youngs_modulus_gpa": 94.626, "neighbours": {"Ni": {"Ni": {"number": 3.341, "median_distance_angstrom": 2.593}, "Ti": {"number": 7.833, "median_distance_angstrom": 2.598}}, "Ti": {"Ni": {"number": 5.672, "median_distance_angstrom": 2.598}, "Ti": {"number": 7.713, "median_distance_angstrom": 2.959}}}, "notes_on_the_results": {"remarks": ["Cell 1 gave no elastic constants. An atom moved by over 0.15 Å under a strain of 1%, which doesn't count as elastic.", "Cell 2 gave no elastic constants. An atom moved by over 0.15 Å under a strain of 1%, which doesn't count as elastic."]}, "run_times": ["tight r²SCAN relaxation in our DFT code, 6 runs (100 atoms): 40 to 86 s each on 16 vCPUs (AMD EPYC, Intel Xeon).", "r²SCAN relaxations in our DFT code at a strain of each sign, 27 runs (100 atoms): 60 to 163 s each on 16 vCPUs (AMD EPYC, Intel Xeon)."]}